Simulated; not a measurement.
{"subject": "A step of wet etching: the Si–Br bond of Si(SiH₃)₃–Br, attacked in water by F⁻, with 2 further water molecules", "context": "The cluster is a free molecule that stands for one site of silicon after a halogen's etch, with no lattice to hold it. The etchant is met in ammonium fluoride and buffered HF. Clusters and etchants are crossed systematically, so this needn't be a workable etch, and one step's rate isn't a film's etch rate.", "cluster_smiles": "[SiH3][Si:1]([SiH3])([SiH3])[Br:2]", "etchant_smiles": "[F-:3]", "numbered_atoms": "1 is the centre, 2 leaves it, and 3 or an atom like it attacks. Protons on N, O, S and halogens are free to move, so the names are of the starting forms.", "total_charge": -1, "method": {"search": "A learned potential (OrbMol-v2), with a correction for the solvent that we fitted to DFT, searched at random for the complexes, intermediates and saddles, with protons passing directly or by way of the other molecules. It kept only paths on which the named etchant breaks the named bond, though a water may bind the centre too, and which leave the cluster's other bonds whole. So an attack by another of the molecules, on another bond or on a capping group may be faster. Most of that search ran on a quicker network that we taught to copy the potential, which then refined the lowest. All structures are closed shells, so no path by way of radicals, or of the solid's own electrons and holes, was searched.", "structures_and_vibrations": "B3LYP-D4 in PySCF, in a C-PCM continuum of water with SMD's radii (but at least 2 Å for metals), then converged the lowest candidates, followed each saddle downhill to both its ends by relaxations in short steps, and gave the vibrations, by differences of its forces. Its basis is def2-SVP on H to F, and def2-TZVP on heavier atoms without the main groups' f functions, with diffuse functions on N, chalcogens and halogens. Every structure, vibration and energy here is from DFT or beyond. ", "energies": "Final energies are single points by PySCF, in the def2-TZVPD basis with density fitting, in SMD's continuum of water at 25 °C, with SMD18's radii for Br and I and at least 2 Å for each metal. Elements past Kr have def2's scalar-relativistic core potentials, and there is no other relativity, no spin–orbit coupling and no counterpoise correction. The second continuum is C-PCM, with 1.2 times the van der Waals radii (1.32 Å for H, and at least 2.4 Å for metals) and no surface tensions. The values in a vacuum are on the same structures. There most ions with two or more negative charges don't bind their last electrons, which only the basis holds in. CCSD(T) is a composite estimate of its basis limit in a vacuum, with ωB97M-V's solvation energy added: Hartree–Fock in quadruple zeta, MP2's correlation extrapolated from triple and quadruple zeta (both by PySCF), and Psi4's DLPNO-CCSD(T) less its local MP2 in triple zeta, with its normal cut-offs, but for a tight one on pairs and looser ones on triples. The bases are jun-cc-pV(n+d)Z for H, B to F and Al to Cl, cc-pwCVnZ for the d block, and aug-cc-pwCVnZ less its highest diffuse shell for the heavier p block, with core potentials from Cu on. The d block's outer cores and the heavier p block's d shells are correlated, and other cores are frozen. On 14 small reactions of ours, the local approximation was 0.014 eV (0.6% of their mean size) from canonical CCSD(T) on average, and at most 0.04 eV (3%), and bound every complex a little too weakly.", "charges_and_bond_orders": "Charges, Wiberg's bond orders (both in intrinsic atomic orbitals) and frontier levels are ωB97M-V's in SMD. Atoms are numbered by their lines in that point's own structure, and angles are in degrees.", "free_energies": "A free energy adds to each method's energy the zero-point and thermal terms of a rigid rotor and harmonic oscillator, with Grimme's free-rotor entropy for soft modes, at 1 mol/L. Each state is the lowest arrangement that was found for it, with no symmetry number or entropy of conformers, so values are for one bond. Changes of conformer and of hydrogen bonds, the moves of protons away from an intermediate's centre or within the reactants' and products' complexes, and a metal's uptake of water are all taken to be fast.", "barriers_and_rates": "The barrier is the largest rise in free energy along the path, from the separate reactants, their complex, or any intermediate that is reached before that rise's top. B3LYP-D4, with estimated thermal terms, judges which minima off the path are so reached. But where such a minimum seemed deep enough to raise the barrier, and its way in lay within about 30 kJ/mol of that top, ωB97M-V at 25 °C settles it for all methods. Every method's barrier is along the path that is lowest by ωB97M-V, which needn't be its own lowest. Rates are Eyring's, with no tunnelling or recrossing. The continuum is that of pure water at 25 °C at every temperature, which is a rough stand-in for a hot or concentrated bath, and its own entropy is counted in the energy. Bringing molecules together costs a gas's entropy here, so a barrier from the separate reactants probably grows too fast with temperature, by roughly 15 kJ/mol in 100 K, and these rates give no reliable activation energy."}, "known_errors": "These calculations missed their check against measurements, in every method. On 31 measured rates of molecules in water, ωB97M-V's barriers are 13 kJ/mol (17%) off on average, which is over a hundredfold in rate. It orders 49 of 53 clearly different pairs of molecules' rates rightly, but its differences are about as far off as the measured ones are large. Against 19 etch rates of Si, Ge and their compounds, each taken as one site's barrier, it's 27 kJ/mol (30%) off, and orders only 16 of 21 clear pairs rightly, so it doesn't predict selectivities. Its 22 activation energies are 30 kJ/mol (51%) too low on average. No molecule tested an oxidation, fluoride's attack on Si, or any bond of Si or Ge but Si–O, and nothing tested HfO₂, ZrO₂, a low-k film or any III–V compound but AlN. In our own tests, three new searches in place of the one, with an earlier and less thorough way of following them up, moved 102 barriers by 4 kJ/mol (6%) on average, 13 of them by over 10, and by at most 26. Converging and vibrating the structures again in a triple-zeta basis on every atom moved 21 smaller cases' barriers by 1.2 kJ/mol (1.4%) on average, and by at most 4. The forces leave out the grid's response. Adding it, on a finer grid, moved 34 structures' free energies by 0.3 kJ/mol on average (0.4% of a typical barrier), and by at most 3.", "separate_reactants": {"about": "The zero of every level is the cluster alone at 1 mol/L, and the etchant together with its waters at 1 mol/L, each in the continuum.", "cluster": {"centre": "Si2", "centre's_charge": 0.14, "centre's_neighbours": [{"atoms": "Si2–Br5", "group": "Br, which leaves", "length_ang": 2.303, "bond_order": 0.86, "charge": -0.32, "hydrogen_bonds_accepted": 0}, {"atoms": "Si2–Si1", "group": "SiH₃", "length_ang": 2.346, "bond_order": 0.97, "charge": 0.42, "angle_from_the_leaving_atom": 106}, {"atoms": "Si2–Si3", "group": "SiH₃", "length_ang": 2.346, "bond_order": 0.97, "charge": 0.42, "angle_from_the_leaving_atom": 106}, {"atoms": "Si2–Si4", "group": "SiH₃", "length_ang": 2.346, "bond_order": 0.97, "charge": 0.42, "angle_from_the_leaving_atom": 106}], "highest_filled_eV": -9.547, "lowest_empty_eV": 0.407}, "etchant_with_its_waters": {"molecules": "F⁻ + 2 H₂O", "highest_filled_eV": -10.877, "imaginary_modes_counted_as_real_per_cm": ["32i"]}}, "mechanism": "associative: the centre takes a new group, and the bond breaks afterwards", "lowest_path_found": [{"point": "the reactants' complex", "molecules": "Si₄H₉Br + F⁻ + 2 H₂O", "free_energy_at_25_C_kJ_per_mol": {"ωB97M-V": 26.1, "PBE0-D3(BJ)": 32.8, "r²SCAN-D4": 27.5, "LC-ωPBE-D3(BJ)": 32.0, "ωB97M-V in C-PCM": 29.2}, "energy_without_thermal_terms_by_ωB97M-V_kJ_per_mol": -27.0, "centre": "Si2", "centre's_charge": 0.16, "centre's_neighbours": [{"atoms": "Si2–Br5", "group": "Br, which leaves", "length_ang": 2.32, "bond_order": 0.84, "charge": -0.33, "hydrogen_bonds_accepted": 0}, {"atoms": "Si2–Si1", "group": "SiH₃", "length_ang": 2.341, "bond_order": 0.97, "charge": 0.44, "angle_from_the_leaving_atom": 105}, {"atoms": "Si2–Si3", "group": "SiH₃", "length_ang": 2.349, "bond_order": 0.97, "charge": 0.41, "angle_from_the_leaving_atom": 103}, {"atoms": "Si2–Si4", "group": "SiH₃", "length_ang": 2.342, "bond_order": 0.97, "charge": 0.44, "angle_from_the_leaving_atom": 105}]}, {"point": "held point 1", "what": "No lower saddle was found for this part, in which Si2–F6 forms. In its place this is the structure relaxed with Si2–F6 held apart, from which DFT falls to the bonded side when it's let go.", "force_left_on_that_bond_eV_per_ang": 0.11, "free_energy_at_25_C_kJ_per_mol": {"ωB97M-V": 23.5, "PBE0-D3(BJ)": 28.9, "r²SCAN-D4": 24.2, "LC-ωPBE-D3(BJ)": 28.5, "ωB97M-V in C-PCM": 29.2}, "energy_without_thermal_terms_by_ωB97M-V_kJ_per_mol": -29.9, "note": "By ωB97M-V, with the thermal terms, it lies under a neighbouring minimum, and so is no barrier from that side.", "centre": "Si2", "centre's_charge": 0.15, "centre's_neighbours": [{"atoms": "Si2–Br5", "group": "Br, which leaves", "length_ang": 2.318, "bond_order": 0.84, "charge": -0.34, "hydrogen_bonds_accepted": 0}, {"atoms": "Si2–Si1", "group": "SiH₃", "length_ang": 2.343, "bond_order": 0.97, "charge": 0.44, "angle_from_the_leaving_atom": 105}, {"atoms": "Si2–Si3", "group": "SiH₃", "length_ang": 2.346, "bond_order": 0.98, "charge": 0.41, "angle_from_the_leaving_atom": 104}, {"atoms": "Si2–Si4", "group": "SiH₃", "length_ang": 2.343, "bond_order": 0.97, "charge": 0.44, "angle_from_the_leaving_atom": 105}, {"atoms": "Si2–F6", "group": "F", "length_ang": 3.276, "bond_order": 0, "charge": -0.72, "hydrogen_bonds_accepted": 2, "angle_from_the_leaving_atom": 141}]}, {"point": "intermediate 1", "what": "an adduct", "molecules": "Si₄H₉BrF⁻ + 2 H₂O", "free_energy_at_25_C_kJ_per_mol": {"ωB97M-V": -52.1, "PBE0-D3(BJ)": -37.4, "r²SCAN-D4": -42.6, "LC-ωPBE-D3(BJ)": -37.5, "ωB97M-V in C-PCM": -64.8}, "energy_without_thermal_terms_by_ωB97M-V_kJ_per_mol": -112.9, "centre": "Si2", "centre's_charge": 0.46, "centre's_neighbours": [{"atoms": "Si2–Br5", "group": "Br, which leaves", "length_ang": 2.94, "bond_order": 0.23, "charge": -0.71, "hydrogen_bonds_accepted": 0}, {"atoms": "Si2–Si1", "group": "SiH₃", "length_ang": 2.342, "bond_order": 0.97, "charge": 0.4, "angle_from_the_leaving_atom": 79}, {"atoms": "Si2–Si3", "group": "SiH₃", "length_ang": 2.342, "bond_order": 0.97, "charge": 0.38, "angle_from_the_leaving_atom": 79}, {"atoms": "Si2–Si4", "group": "SiH₃", "length_ang": 2.342, "bond_order": 0.97, "charge": 0.39, "angle_from_the_leaving_atom": 79}, {"atoms": "Si2–F6", "group": "F", "length_ang": 1.719, "bond_order": 0.47, "charge": -0.61, "hydrogen_bonds_accepted": 1, "angle_from_the_leaving_atom": 179}]}, {"point": "held point 2", "what": "No clearly lower saddle was found for this part, in which Si2–Br5 breaks. So B3LYP-D4 held that bond at a series of lengths, and relaxed each structure from its neighbour, starting from an arrangement that the learned potential had searched for. All of that scan lies under a minimum with the bond whole, in another arrangement, so this is that minimum, with the bond held. Any barrier between the two arrangements isn't counted.", "scan's_lengths_ang": [2.94, 3.01], "scan's_B3LYP-D4_energies_above_a_minimum_with_the_bond_whole_kJ_per_mol": [-1.4, -2.0], "free_energy_at_25_C_kJ_per_mol": {"ωB97M-V": -51.6, "PBE0-D3(BJ)": -36.8, "r²SCAN-D4": -42.0, "LC-ωPBE-D3(BJ)": -37.0, "ωB97M-V in C-PCM": -64.3}, "energy_without_thermal_terms_by_ωB97M-V_kJ_per_mol": -112.9, "centre": "Si2", "centre's_charge": 0.46, "centre's_neighbours": [{"atoms": "Si2–Br5", "group": "Br, which leaves", "length_ang": 2.94, "bond_order": 0.23, "charge": -0.71, "hydrogen_bonds_accepted": 0}, {"atoms": "Si2–Si1", "group": "SiH₃", "length_ang": 2.342, "bond_order": 0.97, "charge": 0.4, "angle_from_the_leaving_atom": 79}, {"atoms": "Si2–Si3", "group": "SiH₃", "length_ang": 2.342, "bond_order": 0.97, "charge": 0.38, "angle_from_the_leaving_atom": 79}, {"atoms": "Si2–Si4", "group": "SiH₃", "length_ang": 2.342, "bond_order": 0.97, "charge": 0.39, "angle_from_the_leaving_atom": 79}, {"atoms": "Si2–F6", "group": "F", "length_ang": 1.719, "bond_order": 0.47, "charge": -0.61, "hydrogen_bonds_accepted": 1, "angle_from_the_leaving_atom": 179}]}, {"point": "the products' complex", "molecules": "Si₄H₉F + Br⁻ + 2 H₂O", "free_energy_at_25_C_kJ_per_mol": {"ωB97M-V": -60.2, "PBE0-D3(BJ)": -47.5, "r²SCAN-D4": -50.8, "LC-ωPBE-D3(BJ)": -46.8, "ωB97M-V in C-PCM": -70.5}, "energy_without_thermal_terms_by_ωB97M-V_kJ_per_mol": -117.3, "centre": "Si2", "centre's_charge": 0.5, "centre's_neighbours": [{"atoms": "Si2–Br5", "group": "Br, which leaves", "length_ang": 3.09, "bond_order": 0.16, "charge": -0.69, "hydrogen_bonds_accepted": 1}, {"atoms": "Si2–Si1", "group": "SiH₃", "length_ang": 2.348, "bond_order": 0.97, "charge": 0.39}, {"atoms": "Si2–Si3", "group": "SiH₃", "length_ang": 2.347, "bond_order": 0.97, "charge": 0.38}, {"atoms": "Si2–Si4", "group": "SiH₃", "length_ang": 2.346, "bond_order": 0.97, "charge": 0.39}, {"atoms": "Si2–F6", "group": "F", "length_ang": 1.687, "bond_order": 0.52, "charge": -0.63, "hydrogen_bonds_accepted": 0}], "imaginary_modes_counted_as_real_per_cm": ["19i"]}], "barrier": {"at_25_C_kJ_per_mol": {"ωB97M-V": 26.1, "PBE0-D3(BJ)": 32.8, "r²SCAN-D4": 27.5, "LC-ωPBE-D3(BJ)": 32.0, "ωB97M-V in C-PCM": 29.2}, "range_over_the_methods_kJ_per_mol": 6.7, "that_range_as_percent_of_ωB97M-V's_barrier": 26, "by_ωB97M-V_it_runs": "from the separate reactants to the reactants' complex", "its_parts_by_ωB97M-V_kJ_per_mol": {"energy_in_a_vacuum": -98.7, "the_continuum": 71.6, "zero_point_energy": 6.6, "thermal_enthalpy": 2.9, "minus_T_times_entropy": 43.6}, "the_same_rise_by_the_structures'_B3LYP-D4_kJ_per_mol": 37.5}, "rates": [{"celsius": 25, "barrier_by_ωB97M-V_kJ_per_mol": 26.1, "log10_of_the_rate_per_second_with_1_mol_per_L_of_etchant": {"ωB97M-V": 8.2, "PBE0-D3(BJ)": 7.1, "r²SCAN-D4": 8.0, "LC-ωPBE-D3(BJ)": 7.2, "ωB97M-V in C-PCM": 7.7}}, {"celsius": 80, "barrier_by_ωB97M-V_kJ_per_mol": 34.7, "log10_of_the_rate_per_second_with_1_mol_per_L_of_etchant": {"ωB97M-V": 7.7, "PBE0-D3(BJ)": 6.8, "r²SCAN-D4": 7.5, "LC-ωPBE-D3(BJ)": 6.9, "ωB97M-V in C-PCM": 7.2}}], "net_reaction": {"about": "That bond's reaction with the neutral reagent, between separate molecules in the continuum with no explicit water, each at 1 mol/L but for water, which is pure. Against eight measured equilibria, ωB97M-V's net reactions are 28 kJ/mol (109%) too favourable for the four in which HF replaces a borate's OH, and 6 (47%) off on average for the rest. Against the NBS tables (Wagman et al., J. Phys. Chem. Ref. Data 11, Suppl. 2, 1982), ωB97M-V in SMD hydrates a lone HF 14 kJ/mol (43%) too weakly, and a water 4 kJ/mol (16%) too strongly, which by itself makes the side with HF too high.", "smiles": "F + [SiH3][Si]([SiH3])([SiH3])Br >> Br + F[Si]([SiH3])([SiH3])[SiH3]", "free_energy_at_25_C_kJ_per_mol": {"ωB97M-V": -4.9, "PBE0-D3(BJ)": 5.1, "r²SCAN-D4": -7.2, "LC-ωPBE-D3(BJ)": -0.6, "CCSD(T)": -0.7, "ωB97M-V in C-PCM": -8.6}, "energy_without_thermal_terms_by_ωB97M-V_kJ_per_mol": 3.7}, "starts_in_the_search": 9421, "doubts": ["Some of these results are doubtful; see the notes after them."], "series": ["Si–Br, with H or SiH₃ on the centre, in which what changes is the number of SiH₃ groups on the centre", "Si(SiH₃)₃–Br with each etchant"], "structures_ang": {"the separate cluster": ["Si 1.921 -0.595 1.038", "Si -0.146 0.277 0.353", "Si -1.798 -1.371 0.111", "Si 0.032 1.670 -1.526", "Br -0.856 1.632 2.076", "H 1.742 -1.371 2.292", "H 2.877 0.517 1.278", "H 2.455 -1.486 -0.024", "H -1.923 -2.139 1.376", "H -3.098 -0.729 -0.208", "H -1.415 -2.291 -0.992", "H 0.496 0.867 -2.688", "H -1.294 2.265 -1.833", "H 1.008 2.754 -1.251"], "the reactants' complex": ["Si 0.101 -1.678 1.024", "Si 1.016 0.372 0.360", "Si 1.872 1.547 2.205", "Si -0.237 1.775 -1.034", "Br 2.919 -0.167 -0.854", "F -1.381 -0.820 -1.278", "O 0.227 -1.726 -3.055", "O -3.633 -0.551 -0.100", "H -1.287 -1.517 1.522", "H 0.923 -2.143 2.182", "H 0.199 -2.722 -0.019", "H 2.810 0.686 2.973", "H 0.761 1.963 3.103", "H 2.599 2.762 1.750", "H 0.406 3.122 -0.940", "H -1.627 1.932 -0.546", "H -0.182 1.376 -2.458", "H -0.399 -1.370 -2.355", "H 1.107 -1.451 -2.758", "H -2.744 -0.656 -0.554", "H -3.450 -0.735 0.833"], "held point 1": ["Si -0.998 0.217 -1.912", "Si 0.716 -0.864 -0.735", "Si 0.057 -2.989 0.011", "Si 1.818 0.350 0.937", "Br 2.348 -1.301 -2.323", "F -0.896 1.622 0.663", "O -2.204 0.007 2.146", "O 0.037 3.874 -0.088", "H -0.657 1.623 -2.230", "H -2.307 0.108 -1.229", "H -1.119 -0.513 -3.208", "H -0.978 -2.845 1.070", "H 1.224 -3.719 0.571", "H -0.511 -3.773 -1.116", "H 1.098 0.304 2.231", "H 3.140 -0.312 1.137", "H 2.080 1.748 0.516", "H -1.848 -0.877 1.978", "H -1.673 0.621 1.552", "H -0.317 2.980 0.204", "H 0.992 3.740 -0.174"], "intermediate 1": ["Si 1.285 1.561 -2.516", "Si 0.291 0.490 -0.686", "Si -1.895 -0.287 -1.003", "Si 0.794 1.368 1.426", "Br -1.198 3.024 -0.762", "F 1.172 -0.986 -0.661", "O 0.834 -2.849 1.341", "O -1.395 -1.679 2.517", "H 2.348 0.682 -3.094", "H 1.944 2.834 -2.129", "H 0.310 1.828 -3.605", "H -2.813 0.128 0.087", "H -1.896 -1.782 -1.031", "H -2.452 0.169 -2.303", "H 1.550 2.643 1.318", "H 1.663 0.410 2.175", "H -0.419 1.594 2.251", "H -0.613 -2.110 2.101", "H 1.596 -2.808 1.939", "H 1.046 -2.220 0.622", "H -2.152 -2.012 2.013"], "held point 2": ["Si 1.285 1.561 -2.516", "Si 0.291 0.490 -0.686", "Si -1.895 -0.287 -1.003", "Si 0.794 1.368 1.426", "Br -1.198 3.024 -0.762", "F 1.172 -0.986 -0.661", "O 0.834 -2.849 1.341", "O -1.395 -1.679 2.517", "H 2.348 0.682 -3.094", "H 1.944 2.834 -2.129", "H 0.310 1.828 -3.605", "H -2.813 0.128 0.087", "H -1.896 -1.782 -1.031", "H -2.452 0.169 -2.303", "H 1.550 2.643 1.318", "H 1.663 0.410 2.175", "H -0.419 1.594 2.251", "H -0.613 -2.110 2.101", "H 1.596 -2.808 1.939", "H 1.046 -2.220 0.622", "H -2.152 -2.012 2.013"], "the products' complex": ["Si 0.677 -0.106 -3.326", "Si -0.581 -0.654 -1.421", "Si -1.620 1.167 -0.366", "Si 0.424 -2.217 0.012", "Br 1.815 0.905 -0.249", "F -1.884 -1.515 -2.059", "O 1.055 1.875 2.818", "O -0.371 -0.229 3.949", "H 0.787 1.362 -3.524", "H -0.009 -0.660 -4.533", "H 2.039 -0.696 -3.291", "H -3.096 1.064 -0.579", "H -1.393 1.177 1.100", "H -1.189 2.468 -0.937", "H 0.418 -1.773 1.429", "H -0.355 -3.492 -0.045", "H 1.816 -2.541 -0.391", "H 1.268 1.616 1.892", "H 0.470 2.644 2.726", "H -0.398 -0.911 3.261", "H 0.125 0.515 3.534"]}, "notes_on_the_results": {"doubts": ["The highest point of the climb is the reactants' complex, and no saddle, so the barrier is only a rough one."]}, "run_times": ["search by a learned potential (OrbMol-v2) plus a model of solvation, 5 runs (7 to 21 atoms): 19 to 1,104 s each on 16 vCPUs (AMD EPYC, Intel Xeon).", "convergence of saddles, with the descents to their ends, by B3LYP-D4 in C-PCM water, in PySCF, 2 runs (21 atoms): 553 to 779 s each on 8 vCPUs (AMD EPYC).", "relaxation of the lowest candidates by B3LYP-D4 in C-PCM water, in PySCF, 5 runs (14 to 21 atoms): 30 to 1,187 s each on 8 vCPUs (AMD EPYC, Intel Xeon).", "vibrations by B3LYP-D4 in C-PCM water, in PySCF, 7 runs (14 to 21 atoms): 146 to 739 s each on 16 vCPUs (AMD EPYC, Intel Xeon).", "def2-TZVPD single points in PySCF, in four functionals in SMD water, and in ωB97M-V also in C-PCM and a vacuum, 10 runs (2 to 21 atoms): 11 to 552 s each on 4 vCPUs (AMD EPYC, Intel Xeon).", "relaxed scan of a bond by B3LYP-D4 in C-PCM water, in PySCF (21 atoms): 94 s on 8 vCPUs (AMD EPYC).", "search by a learned potential (OrbMol-v2) plus a model of solvation, 3 runs (2 to 7 atoms): 11 to 398 s each on 4 vCPUs (AMD EPYC).", "relaxation of the lowest candidates by B3LYP-D4 in C-PCM water, in PySCF, 4 runs (2 to 14 atoms): 12 to 65 s each on 4 vCPUs (AMD EPYC, Intel Xeon).", "vibrations by B3LYP-D4 in C-PCM water, in PySCF, 3 runs (2 to 7 atoms): 7 to 29 s each on 4 vCPUs (AMD EPYC)."]}